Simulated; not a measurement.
{"formula": "Ca3Ti2O7", "space_group": "Cmc2_1", "property": "thermal expansion", "method": {"name": "the quasi-harmonic approximation to first order (Grüneisen's relation), by finite displacements in r²SCAN", "program": "The DFT code for the forces and stresses, with our own scripts for the phonons and their sums", "known_error": "In our test of r²SCAN on 31 insulators without moments, mostly simple and all bonded in three dimensions, which left out unsettled results, the mean coefficient near 300 K was typically 9% from the measured one, and nine in ten were within 20%."}, "notes": ["Wavevectors q are in the reciprocal axes of the conventional cell.", "The remaining notes are on the crystal's structure and ground state.", "The gap in r²SCAN is typically 20 to 30% too narrow, by our tests."], "values": {"mean_linear_expansion_at_300_K_1e-6_per_K": null}, "structure": {"cell": {"a": 19.385, "b": 5.406, "c": 5.451}, "sites": [["Ca", "4a", 0, 0.2462, 0], ["Ca", "8b", 0.1876, 0.2415, 0.0761], ["Ti", "8b", 0.0996, 0.2499, 0.5438], ["O", "4a", 0, 0.3215, 0.5516], ["O", "8b", 0.0843, 0.0388, 0.2446], ["O", "8b", 0.1121, 0.4601, 0.824], ["O", "8b", 0.1976, 0.1861, 0.5164]], "relaxed_in": "r²SCAN", "starting_structure": "a calculated one from the Materials Project"}, "ground_state": {"method": "r²SCAN", "program": "dft", "energy_above_hull_meV_per_atom": 11, "magnetic_order": "none"}, "notes_on_the_results": {"notes": ["The expansion isn't settled, since its modes vary too much over the zone: a set of wavevectors and a finer one give mean linear coefficients of 7.7 and 6.8 × 10⁻⁶/K, and differ by up to 5.2 along an axis. The numbers that follow may be far off, and aren't counted as results. The phonons are frozen waves at 4 special wavevectors, in supercells of up to 48 atoms, with the crystal pulled and pushed by up to 0.8%. As a check, a set that samples the zone more coarsely (one special wavevector, in a supercell of 48 atoms) gives a mean coefficient of 7.7 × 10⁻⁶/K and a mean Grüneisen parameter of 1.28, both at 300 K. Along an axis the two sets' coefficients differ by up to 5.2 × 10⁻⁶/K. Both sets were chosen by the learned potentials PET-OMAD and PET-MAD, which give 8.8 and 5.6 × 10⁻⁶/K for the mean coefficient at 300 K, on structures that the potentials relaxed and DFT didn't.", "At 300 K the mean linear coefficient is 6.8 × 10⁻⁶/K: 23.2 along a, 10.6 along b and −13.4 along c. The mean coefficient is 5.4 at 200 K, 7.5 at 400 K, 7.9 at 500 K and 8.2 at 700 K. By 1000 K its length along an axis has changed by over 1.7%, beyond which this first-order theory isn't trusted. At face value, and if the crystal stays solid, it gives 8.4 at 1000 K, 8.5 at 1300 K and an average of 8.0 from 300 to 1000 K, which isn't counted as a result. The modes and the stiffness are kept as at 0 K, so above 300 K a real crystal's coefficient usually rises further than these do. At 100 K these wavevectors give 2.4, which may be far off, since they stand poorly for the lowest modes.", "At 300 K the coefficient is the mean Grüneisen parameter, 1.13, times the heat capacity, 2.74 J/(K cm³), over three times the bulk modulus, 151.6 GPa by Reuss's bound, all at the volume that zero-point motion gives at 0 K. The first two multiply to the thermal pressure coefficient, by which the pressure rises at fixed volume: 3.09 MPa/K. The full quasi-harmonic approximation, which lets the crystal soften as it swells, gives 7.2 × 10⁻⁶/K, and in insulators tends to overshoot. Here the full approximation takes each frequency as a straight line in the strain. In our test on seven cubic crystals, a fifth to a third of its rise over the first-order value came from that simplification.", "The lowest third of the modes, at 159 cm⁻¹ on average and with 52% of their kinetic energy on Ca, have a Grüneisen parameter of 0.90, and add 2.2 × 10⁻⁶/K to the mean coefficient. For the middle third (308 cm⁻¹, 61% on O) those are 1.38 and 2.9, and for the highest (538 cm⁻¹, 84% on O) 1.12 and 1.7. In the coarser set of wavevectors the parameters differ from these by up to 0.32, and the frequencies by up to 5%. Modes with a negative Grüneisen parameter cancel 4% of what the rest adds. In the coarser set that share is 3%.", "If the cell were held, the thermal pressure would grow by 5.67 along a, 4.18 along b and 0.73 along c, in MPa/K. The compliances that turn that into strain, at the volume of 0 K, are S₁₁ = 5.96, S₂₂ = 5.65, S₃₃ = 6.28, S₁₂ = −2.14, S₁₃ = −2.24 and S₂₃ = −1.27 per TPa.", "Zero-point motion changes the static crystal's volume by +0.64%, and warming to 300 K by a further +0.33%, which makes 12.02 Å³ per atom. That takes the bulk modulus from the static crystal's 157.1 GPa to 150.3. The heat capacity at 300 K is 19.8 J/(K·mol of atoms) at constant volume, and 19.9 at constant pressure.", "The calculated modes' frequencies follow, in cm⁻¹ at the volume of 0 K, with each one's Grüneisen parameter under an even pressure in brackets. At the zone-boundary point q = (1, 0, 0), which stands for 25.0% of the zone: 68 (−0.14), 70 (−0.12), 81 (1.10), 82 (−0.41), 114 (0.32), 120 (1.27), 125 (2.49), 138 (0.55), 146 (−0.36), 153 (2.37), 154 (0.16), 158 (3.96), 163 (−0.82), 167 (−1.08), 169 (1.72), 175 (1.03), 176 (0.45), 176 (1.74), 182 (−0.57), 202 (1.27), 205 (1.85), 212 (0.76), 216 (0.22), 220 (1.48), 222 (0.27), 226 (1.41), 233 (1.52), 235 (0.87), 236 (1.56), 259 (1.16), 261 (0.93), 263 (0.20), 267 (0.89), 279 (1.25), 279 (0.05), 284 (1.13), 299 (1.20), 300 (2.38), 301 (0.91), 316 (0.79), 324 (1.35), 327 (1.50), 333 (2.11), 346 (0.92), 360 (1.05), 376 (1.01), 395 (1.63), 397 (1.22), 433 (2.92), 436 (1.08), 437 (2.27), 451 (2.08), 460 (1.49), 462 (1.95), 475 (1.87), 476 (1.25), 477 (1.12), 490 (0.69), 502 (0.78), 507 (1.01), 511 (0.79), 513 (0.91), 525 (0.60), 528 (1.44), 539 (0.06), 543 (1.34), 553 (−0.30), 642 (0.90), 715 (1.12), 744 (1.23), 788 (1.15), 800 (1.19). At q = (1, 0, 1/2), which stands for 25.0% of the zone: 2 × 92 (−1.16), 2 × 108 (2.36), 2 × 127 (0.27), 2 × 131 (1.70), 2 × 136 (2.67), 2 × 158 (0.58), 2 × 172 (1.18), 2 × 189 (1.09), 2 × 210 (1.33), 2 × 214 (1.99), 2 × 223 (1.61), 2 × 245 (1.31), 2 × 246 (0.92), 2 × 256 (2.00), 2 × 264 (1.60), 2 × 278 (1.80), 2 × 282 (2.17), 2 × 315 (1.85), 2 × 327 (1.85), 2 × 336 (1.72), 2 × 343 (0.60), 2 × 360 (1.17), 2 × 376 (1.29), 2 × 383 (1.48), 2 × 396 (0.96), 2 × 426 (0.86), 2 × 447 (0.96), 2 × 467 (0.96), 2 × 490 (1.05), 2 × 504 (1.28), 2 × 519 (1.15), 2 × 525 (0.74), 2 × 538 (0.95), 2 × 572 (0.86), 2 × 775 (1.20), 2 × 779 (1.22). At q = (1/2, 1/2, 0), which stands for 25.0% of the zone: 69 (−3.04), 94 (−1.01), 103 (1.54), 117 (0.45), 123 (2.92), 126 (1.16), 129 (0.50), 131 (1.39), 139 (1.28), 154 (1.62), 159 (0.80), 164 (1.01), 174 (1.68), 177 (2.39), 177 (1.45), 184 (1.21), 188 (1.76), 193 (0.83), 194 (0.68), 198 (−0.38), 217 (1.20), 225 (1.80), 234 (1.48), 234 (0.63), 237 (1.87), 240 (1.51), 251 (0.89), 251 (2.36), 254 (0.67), 259 (1.89), 280 (1.57), 283 (1.47), 301 (2.60), 304 (1.52), 306 (2.38), 315 (2.16), 318 (2.16), 332 (1.71), 334 (1.49), 348 (1.04), 349 (0.94), 355 (1.28), 362 (1.01), 363 (1.40), 367 (1.24), 373 (1.39), 379 (0.49), 385 (1.17), 389 (1.24), 394 (0.85), 411 (1.06), 413 (0.52), 441 (1.31), 446 (1.28), 470 (1.44), 473 (1.23), 489 (1.43), 498 (1.29), 501 (1.06), 515 (1.64), 516 (0.87), 518 (1.26), 524 (0.92), 527 (0.78), 538 (0.61), 540 (−0.11), 576 (0.75), 579 (0.77), 770 (1.01), 772 (1.19), 783 (1.30), 785 (1.30). At q = (1/2, 1/2, 1/2), which stands for 25.0% of the zone: 2 × 84 (0.33), 2 × 94 (0.62), 2 × 121 (0.89), 2 × 129 (−0.57), 2 × 140 (0.19), 2 × 154 (−0.28), 2 × 163 (1.13), 2 × 165 (0.17), 2 × 171 (0.58), 2 × 188 (1.21), 2 × 211 (1.70), 2 × 230 (1.66), 2 × 234 (0.67), 2 × 250 (1.48), 2 × 262 (1.23), 2 × 275 (0.92), 2 × 280 (1.43), 2 × 303 (1.65), 2 × 318 (2.02), 2 × 324 (1.20), 2 × 346 (1.46), 2 × 357 (1.45), 2 × 368 (1.60), 2 × 373 (1.30), 2 × 418 (1.20), 2 × 450 (1.04), 2 × 460 (1.08), 2 × 472 (1.66), 2 × 489 (1.62), 2 × 504 (1.32), 2 × 507 (1.07), 2 × 523 (1.31), 2 × 559 (0.65), 2 × 566 (0.68), 2 × 751 (0.99), 2 × 765 (1.12).", "In DFT the crystal has no imaginary mode at the wavevectors that were calculated for these numbers, near the volume that zero-point motion gives it. It is stable throughout the zone in the learned potentials PET-OMAD, PET-MAD and PET-OMat, on structures that the potentials relaxed and DFT didn't. Left out are defects, melting and other changes of phase, and any anharmonicity beyond the modes' shift with strain.", "A separate calculation of its harmonic spectrum, by frozen waves, found no imaginary mode at its own wavevectors."]}, "run_times": {"this_property": ["The learned potential PET-OMAD, relaxation, and quasi-harmonic phonons in supercells (24-atom unit cell): 10 min on 4 vCPUs (AMD EPYC).", "The learned potential PET-MAD, relaxation, and quasi-harmonic phonons in supercells (24-atom unit cell): 13 min on 4 vCPUs (AMD EPYC).", "The learned potential PET-OMat, relaxation, and quasi-harmonic phonons in supercells (24-atom unit cell): 10 min on 4 vCPUs (AMD EPYC).", "r²SCAN single point, 43 runs (24 atoms, 72 k-points): 23 to 53 s each on 4 vCPUs (Intel Xeon), summing to 29 min.", "r²SCAN single point, 669 runs: from 14 s (24 atoms, 72 k-points, 530 eV cutoff) to 62 s (48 atoms, 36 k-points, 526 eV cutoff) on 16 vCPUs, summing to 6.1 h.", "Together these used 102 vCPU-hours."]}}